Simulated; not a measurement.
{"formula": "Ba2AgO2F2", "space_group": "I4/mmm", "property": "orbital make-up of the electronic states", "method": {"name": "r²SCAN, with Löwdin's projections of the states", "program": "our DFT code", "known_error": "In our tests on 61 crystals, our DFT code and VASP agreed within 0.05 eV on a centre and 1 point on a share nine times in ten, but another choice of orbitals often changes a share by 10 to 60% of itself, and typically moves a centre by 0.1 eV, or by 0.3 for an early metal's d and 0.7 for a metal's p."}, "notes": ["Our DFT code projects the states on free atoms' orbitals, made orthogonal by Löwdin's method, and our own script averages over energy, so counts and shares are approximate.", "A shell's centre is the mean energy of the middle 80% of its filled states, over all its element's atoms, and its marks are the means around their 10% and 90% points. Its count includes its share of the bonds, so a formally empty shell has one too.", "What a shell has below the lowest energy that is counted, as in the 2s bands of N, O and F, is left out, so its count can be short.", "Energies are from the Fermi level, and states are counted down to −12 eV, or −17 for Ba 5p. A shell may have gaps between its marks, so its centre is a mean and needn't be a level. Weight in a distant band can pull a mark far out, and the centre too.", "Densities of states are of both spins, and are converged to about 5%, except beside narrow peaks and in dips. Those at the Fermi level are averaged over about 0.1 eV, so beside a steep edge they take in its tail.", "The rest of the states lies in shells that aren't named, such as most elements' outer s, or in no orbital, as between the atoms. Most metals' empty p shells aren't projected on, so their neighbours' counts and shares take in part of that weight.", "The empty d shell of Ba is projected on for the shares, and not for the counts.", "The d shell of Ba is wide enough to take in part of the neighbours' states, so its weight at the Fermi level can be too high.", "These states are calculated without spin–orbit coupling, which would split Ba 5p."], "caution": "The crystal's structure or ground state is in some doubt; see the notes after the results.", "values": {"filled_shells": {"Ag 4d": {"electrons_per_atom": 9.4, "centre_eV": -4.05, "lower_mark_eV": -5.3, "upper_mark_eV": -1.7}, "Ba 5p": {"electrons_per_atom": 5.9, "centre_eV": -11.35, "lower_mark_eV": -11.6, "upper_mark_eV": -10.1}, "O 2p": {"electrons_per_atom": 5.2, "centre_eV": -2.19, "lower_mark_eV": -5.2, "upper_mark_eV": -1.0}, "F 2p": {"electrons_per_atom": 5.8, "centre_eV": -4.14, "lower_mark_eV": -4.8, "upper_mark_eV": -3.7}}, "states_at_the_fermi_level_per_eV_per_atom": 0.085, "mean_states_per_eV_per_atom_in_ranges_from_the_fermi_level": {"−1.5 to 0 eV": 0.55, "−0.3 to 0 eV": 0.096, "0 to 0.3 eV": 0.08, "0 to 1.5 eV": 0.067}, "shares_at_the_fermi_level_percent": {"O 2p": 52, "Ag 4d": 35, "Ba 5d": 1, "the rest": 12}, "states_at_the_fermi_level_per_eV_per_atom_of_its_element": {"Ag 4d": 0.21, "Ba 5d": 0.003, "O 2p": 0.15, "F 2p": 0.0}}, "structure": {"cell": {"a": 4.294, "c": 13.651}, "sites": [["Ag", "2a", 0, 0, 0], ["Ba", "4e", 0, 0, 0.3651], ["O", "4c", 0, 0.5, 0], ["F", "4d", 0, 0.5, 0.25]], "relaxed_in": "r²SCAN", "starting_structure": "a calculated one, made by putting other elements into a structure from the Materials Project or the Crystallography Open Database and relaxing it with the learned potential PET-OMat"}, "ground_state": {"method": "r²SCAN", "program": "our DFT code", "energy_above_hull_meV_per_atom": 10, "magnetic_order": "none"}, "notes_on_the_results": {"notes": ["Within 1.5 eV of the Fermi level the density of states, per eV and atom and averaged over about 0.1 eV, is highest (1.44) at −1.05 eV. It stays above half of that from −1.53 to −0.88 eV, which reaches beyond those 1.5 eV. Within 1.5 eV of the Fermi level it is lowest (0.053) at the upper end of that range.", "The remaining notes are on the crystal's structure and ground state.", "By the formula's charges, there are holes on its Ag or its anions, which r²SCAN may spread too far. So the real crystal may have moments or a gap, as most other salts with such holes do in our calculations."]}, "run_times": {"this_property": ["Our DFT code, r²SCAN single point with density of states, 2 runs (7 atoms, 9×9×9 k-mesh, 16×16×16 k-mesh for the density of states): 11 to 14 s each on 16 vCPUs (AMD EPYC).", "Of these, the runs added for the analysis of the shells (methods run: r²SCAN) used 2.9 vCPU-minutes.", "Of these, the runs added for the analysis of the Fermi level (methods run: r²SCAN) used 3.7 vCPU-minutes.", "A calculation may also rest on runs that weren't added for it."]}}